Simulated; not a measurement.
{"title": "A matched pair for the selective deposition of HfO₂: Hf(NO₃)₄, with no inhibitor, on oxidised Mo and on SiO₂", "precursor": "Hf(NO₃)₄ [tetrakis(nitrato)hafnium]", "series": ["Selective deposition: Hf(NO₃)₄ [tetrakis(nitrato)hafnium], with no inhibitor, on two surfaces. The first is each member in turn, and the second is amorphous SiO₂ with 4.1 OH per nm²", "Selective deposition: each precursor, with no inhibitor, on two surfaces. The first is amorphous MoO₃ with 4.1 OH per nm² (a model of molybdenum's native oxide), and the second is amorphous SiO₂ with 4.1 OH per nm²"], "method": "Plane-wave PAW DFT, on periodic slabs. Learned potentials quenched any glass and proposed the poses and paths, and r²SCAN+rVV10 refined the lowest, so it gives the structures, bond lengths and charges. The other functionals' energies are single points on those structures, with hybrids only where the slab has a gap. A lower pose or path may exist, and only a few sorts of first reaction were searched.", "known_errors": "Such calculations failed our test of whether they predict a measured selectivity. A kinetic rule, which we fixed beforehand, turned their energies into a call of growth on one surface, on the other, or with no selectivity. It was right for 22 of 50 published cases (44%), where always saying “no selectivity” is right for 25. Of the 25 selective cases it got 6 and had 3 backwards, and it called 9 of the other 25 selective. Where all the functionals agreed it was right for 19 of 38. On 24 further cases it got 11, as does that same guess. This tests the slabs, the energies and that rule together, and says nothing of any one energy's accuracy. The simpler comparisons of rates that are given here weren't tested themselves, and neither they nor the methods' agreement should be read as a forecast of whether or where a film grows. Each surface is one small, ideal patch, which is taken to stay as it is. A rate is that of the most reactive site that was found, however scarce, so a face with few such sites can seem as reactive as one with many. Steps, grain boundaries, dirt, later reactions, the precursor's decomposition in the gas and the growth of nuclei are left out, so a ratio of first steps' rates isn't a film's selectivity. This method's transition states missed our check against measurements: r²SCAN+rVV10 put 18 of 19, mostly of small molecules on silicon and metals, lower against the gas than experiments do, and was off by 0.38 eV on average (76% of their mean size, or 3.7 decades in a rate at 250 °C), and rev-vdW-DF2 by 0.30 eV (59%). A second check judged r²SCAN+rVV10's mean errors by pass marks that we fixed beforehand. Its measurements are mostly of small molecules, and its desorptions mostly of weakly bound ones, near 200 K. The 55 free-energy barriers to desorption from metals were 22% off, mostly too high, which passes, but is no better than guessing one value for all (rev-vdW-DF2 was 30% off, mostly too low, and misses). Without Au and Ag r²SCAN+rVV10's error is 32%, which would miss. The 31 on bare oxides and graphite were 18% off, which passes (rev-vdW-DF2 was 29% off, and misses). The 20 prefactors of desorption were 1.5 decades off, mostly too high, which only just passes, but is no better than guessing one value for all. The 16 free-energy barriers to a first reaction on metals were 26% off, mostly too low, which misses (rev-vdW-DF2 was 26% off, mostly too low, and misses). The 14 free-energy barriers to a layer's decomposition on metals were 51% off, mostly too high, which misses, and is no better than guessing one value for all (rev-vdW-DF2 was 50% off, and misses). The worst was four times too high, in a perfect layer that left its fragments no free site, and 3 more layers gave no value. The 10 chances that a precursor reacts at a collision were 4.2 decades off, too high in 8, which misses, and is no better than guessing one value for all (rev-vdW-DF2 was 4.0 decades off, too high in 8, and misses). About half of those references are our estimates from the dose that saturates a face, whereas the calculation is for its best site. The 12 chances that H₂ or CH₄ reacts at a collision with a metal were 1.6 decades off, too high in 12, which passes (rev-vdW-DF2 was 1.0 decades off, too high in 10, and passes). The 43 full layers' densities were 27% off, which misses. On metals the outcome was right for 42 of 43 molecules that react on heating, and 18 of 27 that leave whole, which misses. Another 5 of its slowest cases hadn't ended. No rate was checked for a precursor of Mo, Ru or Hf, on a native oxide, or for any precursor on a layer. The SiO₂ slab isn't in its lowest form. The values here count from the slab as it was prepared, unless they say otherwise.", "definitions": "Energies are electronic ones, in eV, with no zero-point term. A binding energy, a top and a reaction energy count from the surface and the molecule apart, and are negative where they lie lower. A reaction's top is its highest saddle, or what stands in for one, and its products may lie higher still. Its barrier is that top above the whole molecule's bound state, as it's given. No barrier was searched between that state and the gas or a path's start, so the desorption barrier is taken as the binding's size. A reaction's values are those of the site where its path was followed, and its product may lie lower at another. A table of the fastest reaction's rates takes each method's own fastest at each temperature. A star marks what is bound to the surface, and ·H a molecule or ligand that has taken up a hydrogen.", "rates": {"about": "Rates are by transition-state theory, from each named method's energies on r²SCAN+rVV10's structures, with a value for each temperature. The spread is the range of the methods' logarithms. rev-vdW-DF2 and optB88-vdW are close kin, so their agreement shows little. Gases are ideal, with their translation, rigid rotation, symmetry number and spin. Calculated vibrations are r²SCAN+rVV10's harmonic ones, of the whole molecule and of the surface's light atoms that it engages. A small imaginary one counts as real, and any under 50 cm⁻¹ is raised to that. Estimated vibrations come from a rule of ours, which turns a gas's rigid motions into soft vibrations and is fitted to calculated ones, so their prefactors are only typical ones. On 919 calculated states, most of them outside that fit, it misses the free energy's thermal part by 12% on average (about 13-fold in a rate at 280 °C), and by far more with bulky ligands, so it's shifted to match a like calculated state where there is one. Every site is taken to cover 0.2 nm², to match the calculated one, to ignore its neighbours and to trap each molecule that strikes it while it's empty. Desorption follows from that by detailed balance. “At once” marks a constant over kT/h, about 10¹³ s⁻¹, where this theory fails and no spread is given. A reaction's rate is how fast an unreacted site is converted for good, if that were its only reaction. A product can fall back until its by-product leaves, or until a further step uses it up, which is assumed to take a second. Only the time that a site spends unreacted is counted, so a rate can exceed that step's. The rate includes the wait for a molecule, so it can't exceed the collisions, and methods that all reach that limit may still differ on the barrier. Tunnelling, other conformers and a weakly bound molecule's free gliding are left out, so the spread isn't the whole error. These are single steps on an ideal face, and not rates of growth.", "celsius": [150, 250, 350], "pressures_Pa": {"precursor": 10}}, "surfaces": {"oxidised Mo": {"is": "amorphous MoO₃ with 4.1 OH per nm² (a model of molybdenum's native oxide)", "note": "This is one patch of 1.5 nm² of one glass, whose sites differ from each other and from other patches'. It has a hollow about 5 Å deep. All of its Mo is Mo(VI), where a real native oxide has lower oxides and the metal beneath it, which can take or give electrons.", "slab's_band_edges_from_the_vacuum_eV": {"r²SCAN+rVV10": {"highest_filled": -8.36, "lowest_empty": -6.07}, "HSE06-D3(BJ)": {"highest_filled": -9.15, "lowest_empty": -5.84}}}, "SiO₂": {"is": "amorphous SiO₂ with 4.1 OH per nm²", "note": "This is one patch of 1.5 nm² of one glass, whose sites differ from each other and from other patches'. It has strained small rings, and hollows about 5 Å deep.", "slab's_band_edges_from_the_vacuum_eV": {"r²SCAN+rVV10": {"highest_filled": -8.15, "lowest_empty": -1.93}, "HSE06-D3(BJ)": {"highest_filled": -9.09, "lowest_empty": -1.75}}}}, "precursor_on_the_clean_surfaces": {"oxidised Mo": {"cell": "1.46 nm², 105 atoms before the gas, 1×1 k-points and 540 eV", "doubts": ["Some of these results are doubtful; see the notes after them."], "whole_molecule": {"held_by": "1 bond between its Hf and the face's O and 2 hydrogen bonds between its O and the face's H", "shortest_distances_Å": {"its Hf to the face's O": 2.19, "its O to the face's H": 1.93}, "its_most_stretched_bond": "Hf–O, by 5%", "bader_charge_of_the_bound_molecule_e": -0.05, "binding_energy_eV": {"r²SCAN+rVV10": -1.26, "rev-vdW-DF2": -0.97, "optB88-vdW": -1.37, "HSE06-D3(BJ)": -0.88, "ωB97M-V": -1.11, "spread": "0.49 eV (39%)"}, "vibrations": "calculated", "desorption": {"log10_prefactor_per_second_at_250_C": 19.7, "log10_rate_constant_per_second": {"r²SCAN+rVV10": [5.9, 8.6, 10.4], "rev-vdW-DF2": [9.4, 11.4, 12.7], "optB88-vdW": [4.7, 7.5, 9.5], "HSE06-D3(BJ)": [10.5, 12.3, "at once"], "ωB97M-V": [7.7, 10.0, 11.6], "spread": [5.8, 4.8, null]}}}, "fastest_reaction_by_r²SCAN+rVV10_at_250_C": {"equation": "O–H* + Hf(NO₃)₄ → O–Hf(NO₃)₃* + HNO₃", "sort": "exchange of its NO₃ with the face's O–H", "lengths_at_its_top_Å": {"O–H, parting": 1.28, "H–O, forming": 1.15, "Hf–O, forming": 2.07}, "barrier_eV": {"r²SCAN+rVV10": 0.58, "rev-vdW-DF2": 0.44, "optB88-vdW": 0.56, "HSE06-D3(BJ)": 0.54, "ωB97M-V": 0.79, "spread": "0.35 eV (60%)"}, "top_eV": {"r²SCAN+rVV10": -0.68, "rev-vdW-DF2": -0.53, "optB88-vdW": -0.81, "HSE06-D3(BJ)": -0.34, "ωB97M-V": -0.32, "spread": "0.49 eV (72%)"}, "reaction_energy_with_the_by_product_in_the_gas_eV": {"r²SCAN+rVV10": -0.55, "rev-vdW-DF2": -0.42, "optB88-vdW": -0.61, "HSE06-D3(BJ)": -0.61, "ωB97M-V": -0.52, "spread": "0.19 eV (35%)"}, "desorption_barrier_of_the_by_product_eV": {"r²SCAN+rVV10": 0.15, "rev-vdW-DF2": 0.13, "optB88-vdW": 0.25, "HSE06-D3(BJ)": -0.29, "ωB97M-V": -0.2, "spread": "0.54 eV (360%)"}, "vibrations": "calculated", "log10_prefactor_per_second_at_250_C": 14.1}, "log10_rate_of_the_fastest_reaction_per_site_per_second": {"r²SCAN+rVV10": [4.1, 4.0, 3.7], "rev-vdW-DF2": [4.0, 3.5, 2.8], "optB88-vdW": [4.1, 4.0, 4.0], "HSE06-D3(BJ)": [1.9, 1.4, 1.0], "ωB97M-V": [1.8, 1.3, 0.9], "spread": [2.3, 2.7, 3.1]}, "other_reactions": [{"equation": "Hf(NO₃)₄ → Hf(NO₃)₃* + NO₃*", "doubts": ["Some of these results are doubtful; see the notes after them."], "r²SCAN+rVV10": {"top_eV": 0.2, "reaction_energy_eV": 0.05}, "notes_on_the_results": {"doubts": ["At 250 °C its product mostly falls back.", "Its saddle is DFT's version of a proposed path's top, and wasn't joined to the reactants and the product, so a higher one may lie on the way."]}}], "notes_on_the_results": {"doubts": ["D3's coefficients for Mo switch near these structures, by a step of about 0.17 eV for each such atom, so HSE06-D3(BJ)'s values are less sure."]}}, "SiO₂": {"cell": "1.45 nm², 101 atoms before the gas, 1×1 k-points and 540 eV", "whole_molecule": {"held_by": "1 bond between its Hf and the face's O and 2 hydrogen bonds between its O and the face's H", "shortest_distances_Å": {"its Hf to the face's O": 2.3, "its O to the face's H": 1.88}, "its_most_stretched_bond": "Hf–O, by 8%", "bader_charge_of_the_bound_molecule_e": -0.08, "binding_energy_eV": {"r²SCAN+rVV10": -1.58, "rev-vdW-DF2": -1.32, "optB88-vdW": -1.7, "HSE06-D3(BJ)": -1.44, "ωB97M-V": -1.6, "spread": "0.38 eV (24%)"}, "vibrations": "calculated", "desorption": {"log10_prefactor_per_second_at_250_C": 20.7, "log10_rate_constant_per_second": {"r²SCAN+rVV10": [3.1, 6.4, 8.7], "rev-vdW-DF2": [6.2, 9.0, 10.8], "optB88-vdW": [1.6, 5.3, 7.7], "HSE06-D3(BJ)": [4.7, 7.8, 9.8], "ωB97M-V": [2.8, 6.3, 8.6], "spread": [4.6, 3.7, 3.1]}}}, "fastest_reaction_by_r²SCAN+rVV10_at_250_C": {"equation": "O–H* + Hf(NO₃)₄ → O–Hf(NO₃)₃* + HNO₃", "sort": "exchange of its NO₃ with the face's O–H", "lengths_at_its_top_Å": {"O–H, parting": 0.97, "H–O, forming": 2.13, "Hf–O, forming": 2.3}, "barrier_eV": {"r²SCAN+rVV10": 1.09, "rev-vdW-DF2": 1.07, "optB88-vdW": 1.18, "HSE06-D3(BJ)": 1.09, "ωB97M-V": 1.05, "spread": "0.13 eV (12%)"}, "top_eV": {"r²SCAN+rVV10": -0.49, "rev-vdW-DF2": -0.25, "optB88-vdW": -0.52, "HSE06-D3(BJ)": -0.35, "ωB97M-V": -0.55, "spread": "0.30 eV (61%)"}, "reaction_energy_with_the_by_product_in_the_gas_eV": {"r²SCAN+rVV10": -0.33, "rev-vdW-DF2": -0.19, "optB88-vdW": -0.35, "HSE06-D3(BJ)": -0.32, "ωB97M-V": -0.33, "spread": "0.16 eV (48%)"}, "the_same_with_the_product_settled_to_a_lower_form_which_the_rates_do_not_use_eV": {"r²SCAN+rVV10": -0.5, "rev-vdW-DF2": -0.39, "optB88-vdW": -0.57, "HSE06-D3(BJ)": -0.51, "ωB97M-V": -0.5, "spread": "0.18 eV (36%)"}, "desorption_barrier_of_the_by_product_eV": {"r²SCAN+rVV10": 0.69, "rev-vdW-DF2": 0.54, "optB88-vdW": 0.64, "HSE06-D3(BJ)": 0.54, "ωB97M-V": 0.65, "spread": "0.15 eV (22%)"}, "vibrations": "calculated", "log10_prefactor_per_second_at_250_C": 14.6}, "log10_rate_of_the_fastest_reaction_per_site_per_second": {"r²SCAN+rVV10": [1.3, 1.4, 0.9], "rev-vdW-DF2": [-0.6, -0.9, -1.2], "optB88-vdW": [0.1, 1.6, 1.0], "HSE06-D3(BJ)": [0.6, 0.1, -0.3], "ωB97M-V": [1.8, 2.0, 1.3], "spread": [2.4, 2.9, 2.5]}}}, "comparison": {"about": "These are calculated steps on ideal slabs, and no forecast of whether or where a film grows, even where the methods agree. A rule that we built on such steps called 22 of 50 published cases of selective deposition rightly (44%), where always saying “no selectivity” gets 25. What follows comes from the same states as the rates above. The precursor's uptake is how often an empty site gains it for at least a second. Where the bound molecule stays that long, every collision is assumed to count, less any that a calculated saddle before that state turns back. Otherwise it's the collisions times the chance of its likeliest reaction that leaves its central atom there. It has a range where a product can fall back or carry that atom off, or where the whole molecule, if it ignored its neighbours, would fill most sites but leaves within a second, as the further step that uses that state up takes a second or no time. Where r²SCAN+rVV10 has a by-product leave within that second, its calculated exit is the further step, and gives no range.", "log10_of_the_precursor's_uptake_on_oxidised Mo_over_that_on_SiO₂": {"r²SCAN+rVV10": ["0.0 to 1.8", 2.6, 2.8], "rev-vdW-DF2": [4.6, 4.4, 3.9], "optB88-vdW": ["0.0 to 1.5", 2.4, 2.9], "HSE06-D3(BJ)": [1.3, 1.3, 1.3], "ωB97M-V": ["-2.3 to -1.2", -0.7, -0.4], "spread": [6.9, 5.1, 4.3]}, "at_250_C": "By r²SCAN+rVV10, on oxidised Mo the precursor is taken up by reacting (O–H* + Hf(NO₃)₄ → O–Hf(NO₃)₃* + HNO₃), at about 10^4 s⁻¹. On SiO₂ the precursor is taken up by reacting (O–H* + Hf(NO₃)₄ → O–Hf(NO₃)₃* + HNO₃), at about 10^1 s⁻¹. Its calculated uptake is at least tenfold faster on oxidised Mo by r²SCAN+rVV10, rev-vdW-DF2, optB88-vdW and HSE06-D3(BJ), but within tenfold on the two by ωB97M-V. It's over 1 s⁻¹ on both by r²SCAN+rVV10, optB88-vdW, HSE06-D3(BJ) and ωB97M-V."}, "run_times": {"about": "Measured hours of all the calculations that this pair draws on, most of which other records share. A card is a GPU.", "programs": ["dft", "dft", "PET-MAD-S 1.6.0", "dft-python", "simple-dftd3 1.7"], "r²SCAN+rVV10": {"core_hours": 357.7, "card_hours": 0.17}, "rev-vdW-DF2": {"core_hours": 7.45}, "optB88-vdW": {"core_hours": 8.5}, "HSE06-D3(BJ)": {"core_hours": 25.77, "card_hours": 0.04}, "ωB97M-V": {"core_hours": 167.05, "card_hours": 0.1}, "searches, and other runs": {"core_hours": 265.55, "card_hours": 0.18}}}